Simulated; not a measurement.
{"formula": "MgAuAs", "space_group": "P6_3mc", "property": "band gap", "method": {"name": "HSE06, without phonons or spin–orbit coupling, but for the values that name the coupling", "program": "dft", "known_error": "In our tests HSE06 closed several narrow gaps, of up to 0.3 eV, and an optical one of 0.75 eV. A zero can also be false where the real crystal has a lower symmetry."}, "caution": "The crystal's structure or ground state is in some doubt; see the notes after the results.", "values": {"band_gap_eV": 0.0, "band_gap_with_spin_orbit_eV": 0.0}, "structure": {"cell": {"a": 4.456, "c": 7.784}, "sites": [["Mg", "2b", "1/3", "2/3", 0], ["Au", "2a", 0, 0, 0.1313], ["As", "2b", "1/3", "2/3", 0.6646]], "relaxed_in": "r²SCAN", "starting_structure": "a calculated one from the Alexandria database"}, "ground_state": {"method": "r²SCAN", "program": "dft", "energy_above_hull_meV_per_atom": 46, "band_gap_eV": 0.0, "band_gap_with_spin_orbit_eV": 0.0, "magnetic_order": "none"}, "notes_on_the_results": {"notes": ["The valence and conduction bands overlap, by at least 0.06 eV.", "When HSE06 is made self-consistent with spin–orbit coupling, any gap is still under 0.05 eV.", "The remaining notes are on the crystal's structure and ground state.", "The ground state's bands, in r²SCAN, touch or overlap only slightly, and that functional can close a real gap."]}, "run_times": {"this_property": ["HSE06 single point with band energies (6 atoms, 144 k-points, bands at 4 k-points): 44 s on 16 vCPUs (Intel Xeon).", "HSE06+SOC single point with band energies (6 atoms, 144 k-points, bands at 1 k-point): 2.0 min on 16 vCPUs (AMD EPYC).", "Together these used 43 vCPU-minutes."]}}